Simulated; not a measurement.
{"formula": "K2HfS3", "space_group": "Cmcm", "property": "relaxed structure and formation energy", "method": {"name": "r²SCAN+rVV10", "program": "dft"}, "notes": ["A learned potential took the relaxation's first steps, and DFT finished it. No distortion of lower symmetry was looked for, except any that an order of spins or orbitals brings, so the crystal may be unstable against one.", "The values with spin–orbit coupling rest on a further run, with no atom moved. All the others leave it out.", "The hull is built from a list of measured and predicted phases of these elements, in the same method. Most of those were relaxed by a learned potential and then loosely by DFT, which in a few left the potential's cell as it was.", "In our tests the cohesive energies of 22 transition metals missed by 0.4 eV per atom on average, and a compound carries its elements' errors in proportion.", "A label such as S1 counts that element's sites, in the structure's order.", "The formation energy is relative to bcc K, hcp Hf and orthorhombic S₈.", "The gap in r²SCAN+rVV10 is typically 20 to 30% too narrow, by our tests."], "structure": {"cell": {"a": 11.838, "b": 8.383, "c": 6.769}, "sites": [["K", "8g", 0.1607, 0.1646, 0.25], ["Hf", "4c", 0, 0.5875, 0.25], ["S", "4c", 0, 0.8642, 0.25], ["S", "8e", 0.3563, 0, 0]], "relaxed_in": "r²SCAN+rVV10", "before_relaxation": {"source": "a calculated one from the Open Quantum Materials Database", "space_group": "Cmcm", "cell": {"a": 12.09, "b": 8.385, "c": 6.822}, "sites": [["K", "8g", 0.1628, 0.1628, 0.25], ["Hf", "4c", 0, 0.5886, 0.25], ["S", "4c", 0, 0.8665, 0.25], ["S", "8e", 0.359, 0, 0]]}}, "values": {"formation_energy_eV_per_atom": -1.716, "energy_above_hull_meV_per_atom": 20, "cohesive_energy_eV_per_atom": 4.68, "band_gap_eV": 2.11, "gap_is_direct": true, "least_direct_gap_eV": 2.11, "density_g_per_cm3": 3.49, "volume_Å3_per_atom": 27.99, "magnetic_order": "none", "formation_energy_with_spin_orbit_eV_per_atom": -1.715, "band_gap_with_spin_orbit_eV": 2.11, "least_direct_gap_with_spin_orbit_eV": 2.11, "dimensions_of_bonding": 3, "is_polar": false, "nearest_neighbours_Å": {"Hf–S": 2.32, "K–S": 3.16}, "neighbours": {"K": "7 S (5 at 3.16 to 3.29 and 2 at 3.89 Å) and 1 K at 3.81 Å [1 more S at 4.35 Å]", "Hf": "5 S (1 at 2.32 and 4 at 2.51 Å) [HfS₅ square pyramid]", "S1": "1 Hf at 2.32 Å and 6 K (2 at 3.16 and 4 at 3.89 Å)", "S2": "2 Hf at 2.51 Å (95° apart) and 4 K (2 at 3.18 and 2 at 3.29 Å)"}, "shortest_distances_of_other_pairs_Å": {"Hf–Hf": 3.69}, "lowest_mixture_of_other_formulas": [{"formula": "K4HfS4", "space_group": "P-1", "share_of_atoms": 0.6, "formation_energy_eV_per_atom": -1.613, "structure_is_by_analogy": true}, {"formula": "K2Hf3S7", "space_group": "P-1", "share_of_atoms": 0.4, "formation_energy_eV_per_atom": -1.803, "structure_is_from": "our own calculations"}], "energy_above_that_mixture_meV_per_atom": -27}, "notes_on_the_results": {"notes": ["Through its 5 S, Hf shares edges with 2 Hf. That count leaves out K.", "The crystal lies 20 meV per atom above another structure of this formula, one built by analogy with a form of K₂HfO₃, in space group P6_3/mcm. That structure has a formation energy of −1.735 eV per atom and 24.5 Å³ per atom, and is listed with 24 atoms in its primitive cell. On its own mesh of k-points, that structure's gap is 2.8 eV in r²SCAN+rVV10.", "No moments survive from a start with parallel spins.", "The band gap is direct, at the zone-boundary point k = (1, 0, 0). Here k is in the reciprocal axes of the conventional cell."], "on_the_method": {"known_error": "On compounds with a large volume per atom in our tests, it missed measured formation enthalpies by 0.06 eV per atom and volumes by 1.7% on average. Its competing phases and elements may have used any of our builds. Put on one zero, their energies agreed within 0.13 meV per atom in nine of ten, but about one magnetic run in fifty ended in another state."}}, "run_times": {"relaxation_and_ground_state": ["The learned potential PET-MAD, first guess at the structure, which DFT may not use (12 atoms): 12 s on 4 vCPUs (AMD EPYC).", "r²SCAN+rVV10 single point, 3 runs (12 atoms): from 10 s (3×3×3 k-mesh) to 26 s (144 k-points) on 4 vCPUs (Intel Xeon), summing to 53 s.", "r²SCAN+rVV10 relaxation (12 atoms, 36 k-points, 6 steps): 9 s on 16 vCPUs (Intel Xeon).", "r²SCAN+rVV10 single point with band energies (12 atoms, 36 k-points, bands at 58 k-points): 7 s on 16 vCPUs (Intel Xeon).", "r²SCAN+rVV10 single point with band energies (12 atoms, 36 k-points, bands at 20 k-points): 16 s on 4 vCPUs (Intel Xeon).", "r²SCAN+rVV10+SOC single point with band energies (12 atoms, 3×3×3 k-mesh, bands at 9 k-points): 12 s on 16 vCPUs (Intel Xeon).", "Together these used 13 vCPU-minutes."]}}